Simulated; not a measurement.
{"formula": "Tl3Cu2HgF9", "space_group": "C2", "property": "magnetic ordering temperature, exchange couplings and magnons", "method": {"name": "r²SCAN+U (U = 3 eV on Cu) fit to collinear orders' energies, with a classical Monte Carlo", "program": "The DFT code and UppASD 6.0.2", "known_error": "Our tests had too few crystals with such spins to give its error."}, "notes": ["The couplings are from the energies of collinear orders, with the relaxed crystal held. 14 runs were made, in cells of up to 60 atoms. The k-meshes have 12 to 24 points.", "The Curie–Weiss temperature is much rougher than an ordering temperature, and can have the wrong sign where couplings compete.", "With the same couplings, quantum spins S would have mean-field and Curie–Weiss temperatures (S + 1)/S times as large as these classical ones.", "With a U the couplings and magnons may still be too strong. Classical spins order too low, which can hide that in the temperature.", "The values leave out spin–orbit coupling.", "The remaining notes are on the crystal's structure and ground state.", "In our tests on five chlorides and bromides, the gap in r²SCAN with a U was up to 1.5 eV too narrow. We have tested no fluoride, whose gap may be several eV too narrow.", "r²SCAN+U can choose the wrong magnetic order, or give one to a crystal that really has none.", "Where Cu is beyond divalent, the gap and the moments can be false: r²SCAN with a U gave both to LaCuO₃, whose films are paramagnetic metals (Wang et al., arXiv:2504.07369, 2025).", "With a U, an order of the d orbitals can distort a crystal far more than it really does."], "structure": {"cell": {"a": 10.234, "b": 6.08, "c": 7.424, "beta": 91.72}, "sites": [["Tl", "2a", 0, 0, 0], ["Tl", "4c", 0.1674, 0.5277, 0.6736], ["Cu", "4c", 0.1611, 0.5091, 0.1552], ["Hg", "2b", 0, 0.0313, 0.5], ["F", "2a", 0, 0.4979, 0], ["F", "4c", 0.0767, 0.7665, 0.3201], ["F", "4c", 0.0857, 0.29, 0.3074], ["F", "4c", 0.1835, 0.0076, 0.6894], ["F", "4c", 0.2377, 0.7161, 0.9992]], "relaxed_in": "r²SCAN+U (U = 3 eV on Cu)", "starting_structure": "a calculated one from the Alexandria database"}, "values": {"neel_temperature_K": null}, "ground_state": {"method": "r²SCAN+U", "program": "dft", "energy_above_hull_meV_per_atom": 16, "magnetic_order": "antiferromagnetic"}, "notes_on_the_results": {"notes": ["Without a U, this fit gave KCuF₃ five times its measured temperature, so with spins on Cu none of the figures below is given as a value.", "They are fitted to E = −Σ J e·e over pairs of unit vectors, so a positive J favours parallel spins. There are 7 couplings, out to 6.2 Å, which take in those of longer bonds. Of the couplings, 1 is too small to tell from none, and taken as none. The fit misses the energies by 0.06 meV per spin, where those energies span 15 meV per spin. The spins are Cu 1.0 μB, by the orders' net moments.", "The chief couplings in meV, each with the first atom's number of such neighbours and how their spins lie: Cu–Cu −11.3 (1 at 3.97 Å, opposed), +1.5 (2 at 4.26 Å, parallel), −1.4 (2 at 5.95 Å, opposed), +0.10 (2 at 5.95 Å, opposed), +0.14 (2 at 6.08 Å, parallel), −0.6 (1 at 6.17 Å, opposed).", "All of one atom's couplings add up to: Cu +17.7 meV. In such a sum each counts as positive where it favours this order. In the model, parallel spins lie 15 meV per spin above this order, with the structure held.", "In the model this order is stable against every small turn, so no spiral, canting or other order lies lower.", "In a classical Monte Carlo (UppASD) it orders at 29 K, against 69 K in mean field. The Curie–Weiss temperature is −44 K for these classical spins.", "Magnons, by UppASD's linear spin-wave theory without anisotropy: their band is 37 meV wide, and long waves travel at 13 km/s in the fastest direction and 6.5 in the slowest.", "The remaining notes are on the crystal's structure and ground state.", "The crystal's relaxation began in space group P-3m1 with 15 atoms in the primitive cell, and didn't keep that symmetry."]}, "run_times": {"this_property": ["r²SCAN+U single point, 14 runs (spin-polarised): from 18 s (30 atoms, 24 k-points) to 2.7 min (60 atoms, 18 k-points) on 16 vCPUs, summing to 12 min.", "UppASD, classical Heisenberg Monte Carlo temperature scan with the model's ground state and spin waves (4 spins and 20 couplings per cell, supercells of some thousands of spins): 28 s on 16 vCPUs (AMD EPYC).", "Together these used 3.4 vCPU-hours."]}}